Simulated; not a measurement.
{"material": "TaSi₂ on F-terminated diamond(001)", "family": "contacts to diamond", "design": {"semiconductor": "diamond", "face": "(001)", "contact": "TaSi2", "termination": "F"}, "name": "TaSi₂ on F-terminated diamond(001)", "semiconductor": "diamond", "semiconductor_face": "(001)", "contact": "TaSi2", "contact_structure": "CrSi₂ type", "contact_space_group": "P6_222", "spin": "none, so any magnetic order is left out", "terminating_element": "F", "segregated_element": null, "method": "Periodic cells of alternating semiconductor and contact, each with two interfaces and its own orientation of the contact, which takes the strain. The learned potential PET-MAD chose each cell's endings and arrangement. Our DFT code then relaxed all but the semiconductor's middle in r²SCAN (PAW, 480 eV). The shape in which the cell was searched couldn't hold the diamond's dimers in straight rows, so after its relaxation it was doubled, its dimers were aligned, and the potential and then r²SCAN relaxed it again, on the same k-points. A barrier joins r²SCAN's Fermi level to the bulk's HSE06 band edges through the electrostatic potential in that middle, with spin–orbit coupling in the valence edge. It and the interface energy are means of the cell's two interfaces. The interface energy is against the bulk semiconductor and the strained contact, whose strain energy is the learned potential's, at the chemical potentials given, which are in the middle of any range that is left free, and against the pure element for any added atoms. That with no reservoir has each cell at the potentials that favour it least, of those that the two crystals allow. A relaxation has settled once its forces are under 0.12 eV/Å and the next step promises under 0.03 eV, or once they are under 0.35 eV/Å and two steps have gained under 0.03 eV.", "check_against_measurements": {"summary": "This method failed its comparison with measurements on such contacts. Against published hole barriers of 38 contacts on bare or terminated diamond, it was 0.62 eV off (root mean square), and 0.31 eV too high on average. The difference between two contacts or terminations was 0.66 eV off, which ties with the 0.67 eV of predicting none. Compounds and interface energies are unchecked. That comparison came before terminated faces were made to keep their order, and a rerun of most of those cases was no better. The calculated gap is 5.30 eV, against a measured 5.47 (as quoted by Baumann and Nemanich, Journal of Applied Physics 83, 2072, 1998). So these values are this method's, and aren't known to be a real contact's.", "properties": {}}, "notes": ["with one cell, the barrier is that of the arrangement found, and another search could give a different one", "the interface energy includes the added atoms' binding, against their own gas or crystal, so it can be negative", "every interface is clean and at 0 K; the search lets the outer 3 to 4 Å of each crystal mix, which for a reactive metal can take up most or all of the contact, as that may be only 11 Å thick", "the search is short and can miss the lowest arrangement, and the barriers have no image lowering or band bending", "the k-mesh is shifted to leave out the zone's centre, so states at a band's very edge aren't sampled; a negative barrier means that the Fermi level lies in the band, and its size is rough", "VASP supplied the band edges' small steps from the k-mesh to the true extrema, and the spin–orbit shift", "each face has one terminating atom for each of its outer atoms, and the search favoured arrangements that keep that layer on it under the contact"], "electron_barrier_eV": 1.3, "hole_barrier_eV": 4.0, "hse06_band_gap_eV": 5.3, "interface_energy_J_per_m2": -2.03, "interface_energy_with_no_reservoir_J_per_m2": -1.95, "values_are": "means over the cells", "cells_without_a_result": 0, "barrier_standard_error_eV": 0.23, "barrier_standard_error_is": "from the 0.23 eV by which such a contact's cells usually scatter", "chemical_potentials_against_the_elements_eV": {"C": 0.0, "Ta": -0.69, "Si": -0.35}, "cells": [{"contact_face": "(10-11)", "contact_strains_percent": [5.4, -2.6], "area_angstrom2": 76.1, "formula": "C240F24Si42Ta20", "electron_barrier_eV": 1.3, "hole_barrier_eV": 4.0, "interface_energy_J_per_m2": -2.03, "rough_electron_barriers_at_the_semiconductors_upper_and_lower_faces_from_the_field_in_its_middle_eV": [1.43, 1.16], "k_mesh": [6, 2, 1], "largest_force_eV_per_angstrom": 0.228, "relaxation_settled": true, "thickest_mixed_layer_angstrom": 0.0, "contact_atoms": 62, "contact_atoms_over_3.6_angstrom_from_the_semiconductors": 62, "structure_from_the_learned_potential": {"lattice_angstrom": [[-5.035, 0.0, 0.0], [-5.035, -15.106, 0.0], [-2.522, -2.742, 35.805]], "species": ["Ta", "Si", "Ta", "Si", "Si", "Si", "Si", "Si", "Ta", "F", "F", "F", "F", "F", "F", "C", "C", "C", "C", "C", "C", "C", "C", "C", "C", "C", "C", "C", "C", "C", "C", "C", "C", "C", "C", "C", "C", "C", "C", "C", "C", "C", "C", "C", "C", "C", "C", "C", "C", "C", "C", "C", "C", "C", "C", "C", "C", "C", "C", "C", "C", "C", "C", "C", "C", "C", "C", "C", "C", "C", "C", "C", "C", "C", "C", "C", "C", "C", "C", "C", "C", "C", "C", "C", "C", "C", "C", "C", "C", "C", "C", "C", "C", "C", "C", "C", "C", "C", "C", "C", "C", "C", "C", "C", "C", "C", "C", "C", "C", "C", "C", "C", "C", "C", "C", "C", "C", "C", "C", "C", "C", "C", "C", "C", "C", "C", "C", "C", "C", "C", "C", "C", "C", "C", "C", "F", "F", "F", "F", "F", "F", "Si", "Si", "Ta", "Si", "Ta", "Ta", "Si", "Si", "Si", "Si", "Si", "Si", "Ta", "Ta", "Ta", "Si", "Si", "Si", "Si", "Si", "Si", "Ta", "Ta", "Si", "Ta", "Si", "Si", "Si", "Si", "Si", "Ta", "F", "F", "F", "F", "F", "F", "C", "C", "C", "C", "C", "C", "C", "C", "C", "C", "C", "C", "C", "C", "C", "C", "C", "C", "C", "C", "C", "C", "C", "C", "C", "C", "C", "C", "C", "C", "C", "C", "C", "C", "C", "C", "C", "C", "C", "C", "C", "C", "C", "C", "C", "C", "C", "C", "C", "C", "C", "C", "C", "C", "C", "C", "C", "C", "C", "C", "C", "C", "C", "C", "C", "C", "C", "C", "C", "C", "C", "C", "C", "C", "C", "C", "C", "C", "C", "C", "C", "C", "C", "C", "C", "C", "C", "C", "C", "C", "C", "C", "C", "C", "C", "C", "C", "C", "C", "C", "C", "C", "C", "C", "C", "C", "C", "C", "C", "C", "C", "C", "C", "C", "C", "C", "C", "C", "C", "C", "F", "F", "F", "F", "F", "F", "Si", "Si", "Ta", "Si", "Ta", "Ta", "Si", "Si", "Si", "Si", "Si", "Si", "Ta", "Ta", "Ta", "Si", "Si", "Si", "Si", "Si", "Si", "Ta"], "cartesian_positions_angstrom": [[-5.385, -1.816, -13.513], [-1.733, -3.91, -12.898], [-6.674, -6.504, -12.902], [-2.865, -1.106, -12.301], [-4.206, -5.91, -11.775], [-4.148, -3.312, -11.559], [-0.44, -0.393, -11.216], [-6.176, -5.021, -10.804], [-1.588, -2.564, -10.673], [-2.517, -2.519, -8.371], [-5.057, -2.523, -8.337], [-2.522, 0.013, -8.326], [-2.465, -7.534, -8.303], [-5.044, -5.042, -8.304], [-2.528, -5.049, -8.302], [-2.972, -2.521, -7.031], [-2.969, 0.006, -7.039], [-4.594, -2.519, -7.038], [-4.589, 0.004, -7.03], [-4.583, -5.045, -7.026], [-2.978, -5.044, -7.023], [-4.955, -3.782, -6.243], [-2.595, -3.782, -6.248], [-2.59, -1.258, -6.251], [-4.956, -6.299, -6.239], [-4.961, -1.258, -6.242], [-2.594, -6.298, -6.231], [-3.776, -3.772, -5.259], [-3.776, -6.298, -5.258], [-3.776, -1.262, -5.256], [-1.257, -1.261, -5.425], [-1.257, -3.779, -5.428], [-6.29, -6.299, -5.421], [-3.774, -5.038, -4.407], [-3.776, -2.52, -4.408], [-3.78, -7.55, -4.412], [-3.775, 0.001, -4.404], [-1.26, -2.522, -4.496], [-6.295, -5.039, -4.494], [-5.036, -5.036, -3.561], [-5.036, -2.518, -3.561], [-2.518, -5.036, -3.561], [-2.518, -2.518, -3.561], [-2.518, 0.0, -3.561], [0.0, 0.0, -3.561], [-5.036, -3.777, -2.67], [-5.036, -1.259, -2.67], [-2.518, -3.777, -2.67], [-2.518, -1.259, -2.67], [-5.036, -6.294, -2.67], [-2.518, -6.294, -2.67], [-3.777, -6.294, -1.78], [-3.777, -3.777, -1.78], [-6.294, -6.294, -1.78], [-6.294, -3.777, -1.78], [-1.259, -1.259, -1.78], [-3.777, -1.259, -1.78], [-3.777, -5.036, -0.89], [-3.777, -2.518, -0.89], [-6.294, -5.036, -0.89], [-1.259, -2.518, -0.89], [-1.259, 0.0, -0.89], [-3.777, 0.0, -0.89], [-2.518, -7.553, 0.0], [-2.518, -5.036, 0.0], [-5.036, -7.553, 0.0], [-5.036, -5.036, 0.0], [-5.036, -2.518, 0.0], [-2.518, -2.518, 0.0], [-2.518, -6.294, 0.89], [-2.518, -3.777, 0.89], [-5.036, -6.294, 0.89], [-5.036, -3.777, 0.89], [-5.036, -1.259, 0.89], [-2.518, -1.259, 0.89], [-3.777, -1.259, 1.78], [-6.294, -6.294, 1.78], [-1.259, -1.259, 1.78], [-3.777, -6.294, 1.78], [-3.777, -3.777, 1.78], [-1.259, -3.777, 1.78], [-6.294, -7.553, 2.67], [-6.294, -5.036, 2.67], [-3.777, -7.553, 2.67], [-3.777, -5.036, 2.67], [-3.777, -2.518, 2.67], [-1.259, -2.518, 2.67], [-2.518, -2.518, 3.561], [-5.036, -7.553, 3.561], [-5.036, -2.518, 3.561], [-2.518, -7.553, 3.561], [-2.518, -5.036, 3.561], [-5.036, -5.036, 3.561], [-5.036, -3.777, 4.454], [-5.036, -1.259, 4.454], [-5.036, -6.293, 4.456], [-2.517, -6.293, 4.444], [-2.518, -1.26, 4.441], [-2.519, -3.775, 4.441], [-6.307, -6.295, 5.337], [-3.764, -1.259, 5.333], [-1.274, -1.259, 5.333], [-6.309, -3.776, 5.333], [-3.764, -3.778, 5.333], [-3.764, -6.296, 5.336], [-3.762, -0.002, 6.225], [-6.312, -5.034, 6.224], [-1.276, -0.003, 6.225], [-3.762, -5.035, 6.224], [-1.278, -2.518, 6.221], [-3.76, -2.518, 6.22], [-2.52, -2.519, 7.16], [-5.037, -7.555, 7.061], [-2.519, -5.037, 7.162], [-5.037, -5.033, 7.059], [-5.038, 0.0, 7.062], [-5.036, -2.521, 7.055], [-2.52, -3.779, 8.085], [-2.52, -1.259, 8.082], [-5.037, -6.293, 7.911], [-2.521, -6.294, 8.09], [-5.037, -3.779, 7.915], [-5.036, -1.259, 7.911], [-1.182, -3.776, 8.895], [-6.216, -6.296, 8.9], [-1.18, -1.259, 8.893], [-3.86, -6.299, 8.904], [-3.86, -3.777, 8.896], [-3.858, -1.26, 8.893], [-0.807, -2.516, 9.688], [-5.845, -7.554, 9.701], [-4.229, -2.518, 9.692], [-0.816, -5.034, 9.695], [-4.227, -5.034, 9.699], [-4.225, -7.555, 9.712], [-1.277, -2.512, 10.962], [-3.757, -0.016, 10.974], [-6.319, -5.023, 10.972], [-3.759, -2.519, 10.963], [-3.758, -7.553, 10.986], [-3.768, -5.024, 10.977], [-1.551, -3.855, 13.866], [-2.834, -1.753, 14.155], [-4.117, -4.053, 14.824], [-4.048, -6.61, 14.796], [-5.376, -1.299, 15.363], [-6.665, -5.902, 15.927], [-1.798, -3.35, 16.145], [-2.855, -0.552, 16.372], [-4.08, -2.698, 17.099], [-4.089, -5.215, 17.107], [-2.846, -7.352, 17.687], [-1.714, -4.549, 18.262], [-1.646, -1.935, 18.262], [-5.395, -6.676, 18.846], [-4.158, -3.826, 19.42], [-4.228, -1.25, 19.447], [-2.885, -5.995, 19.967], [-1.562, -0.566, 20.579], [-1.577, -3.073, 20.591], [-5.411, -5.19, 21.226], [-4.249, -2.408, 21.705], [-6.668, -7.381, 21.753], [-7.894, -9.367, -13.51], [-4.241, -11.459, -12.886], [-9.193, -14.055, -12.89], [-5.37, -8.657, -12.292], [-6.718, -13.454, -11.764], [-6.651, -10.857, -11.549], [-2.945, -7.936, -11.214], [-8.689, -12.571, -10.788], [-4.075, -10.108, -10.657], [-5.016, -10.067, -8.391], [-7.562, -10.079, -8.344], [-5.028, -7.538, -8.335], [-5.061, -15.095, -8.305], [-7.515, -12.586, -8.305], [-5.074, -12.595, -8.291], [-4.572, -10.074, -7.044], [-4.579, -7.546, -7.049], [-8.001, -10.076, -7.037], [-7.993, -7.549, -7.034], [-8.001, -12.593, -7.033], [-4.585, -12.596, -7.026], [-7.63, -11.333, -6.249], [-4.96, -11.331, -6.252], [-4.961, -8.81, -6.262], [-7.632, -13.844, -6.238], [-7.628, -8.814, -6.249], [-4.954, -13.848, -6.232], [-6.296, -11.332, -5.426], [-6.291, -13.846, -5.419], [-6.294, -8.815, -5.434], [-3.776, -8.812, -5.262], [-3.775, -11.324, -5.263], [-8.811, -13.854, -5.256], [-6.293, -12.589, -4.495], [-6.294, -10.069, -4.498], [-6.296, -15.107, -4.494], [-6.292, -7.556, -4.495], [-3.777, -10.073, -4.407], [-8.814, -12.59, -4.408], [-7.553, -12.589, -3.561], [-7.553, -10.071, -3.561], [-5.035, -12.589, -3.561], [-5.035, -10.071, -3.561], [-5.035, -7.553, -3.561], [-2.518, -7.553, -3.561], [-7.553, -11.33, -2.67], [-7.553, -8.812, -2.67], [-5.035, -11.33, -2.67], [-5.035, -8.812, -2.67], [-7.553, -13.848, -2.67], [-5.035, -13.848, -2.67], [-6.294, -13.848, -1.78], [-6.294, -11.33, -1.78], [-8.812, -13.848, -1.78], [-8.812, -11.33, -1.78], [-3.777, -8.812, -1.78], [-6.294, -8.812, -1.78], [-6.294, -12.589, -0.89], [-6.294, -10.071, -0.89], [-8.812, -12.589, -0.89], [-3.777, -10.071, -0.89], [-3.777, -7.553, -0.89], [-6.294, -7.553, -0.89], [-5.035, -15.106, 0.0], [-5.035, -12.589, 0.0], [-7.553, -15.106, 0.0], [-7.553, -12.589, 0.0], [-7.553, -10.071, 0.0], [-5.035, -10.071, 0.0], [-5.035, -13.848, 0.89], [-5.035, -11.33, 0.89], [-7.553, -13.848, 0.89], [-7.553, -11.33, 0.89], [-7.553, -8.812, 0.89], [-5.035, -8.812, 0.89], [-6.294, -8.812, 1.78], [-8.812, -13.848, 1.78], [-3.777, -8.812, 1.78], [-6.294, -13.848, 1.78], [-6.294, -11.33, 1.78], [-3.777, -11.33, 1.78], [-8.812, -15.106, 2.67], [-8.812, -12.589, 2.67], [-6.294, -15.106, 2.67], [-6.294, -12.589, 2.67], [-6.294, -10.071, 2.67], [-3.777, -10.071, 2.67], [-5.035, -10.071, 3.561], [-7.553, -15.106, 3.561], [-7.553, -10.071, 3.561], [-5.035, -15.106, 3.561], [-5.035, -12.589, 3.561], [-7.553, -12.589, 3.561], [-7.555, -11.327, 4.443], [-7.554, -8.814, 4.444], [-7.554, -13.849, 4.444], [-5.037, -13.849, 4.456], [-5.036, -8.809, 4.452], [-5.037, -11.332, 4.452], [-8.8, -13.848, 5.336], [-6.307, -8.811, 5.334], [-3.766, -8.812, 5.336], [-8.802, -11.33, 5.334], [-6.308, -11.329, 5.334], [-6.308, -13.848, 5.336], [-6.313, -7.554, 6.226], [-8.796, -12.588, 6.223], [-3.761, -7.554, 6.226], [-6.314, -12.589, 6.223], [-3.764, -10.072, 6.221], [-6.311, -10.07, 6.22], [-5.038, -10.072, 7.06], [-7.554, -15.104, 7.163], [-5.038, -12.588, 7.059], [-7.555, -12.591, 7.161], [-7.555, -7.551, 7.163], [-7.554, -10.071, 7.156], [-5.038, -11.332, 7.916], [-5.036, -8.811, 7.916], [-7.554, -13.847, 8.09], [-5.037, -13.847, 7.914], [-7.556, -11.33, 8.085], [-7.556, -8.813, 8.085], [-3.861, -11.332, 8.9], [-8.894, -13.85, 8.9], [-3.861, -8.809, 8.903], [-6.216, -13.847, 8.903], [-6.214, -11.33, 8.902], [-6.214, -8.81, 8.902], [-4.226, -10.072, 9.694], [-9.258, -15.113, 9.699], [-5.845, -10.07, 9.697], [-4.224, -12.591, 9.7], [-5.844, -12.587, 9.702], [-5.848, -15.11, 9.7], [-3.75, -10.067, 10.965], [-6.303, -7.551, 10.977], [-8.786, -12.597, 10.974], [-6.307, -10.07, 10.974], [-6.307, -15.117, 10.978], [-6.298, -12.584, 10.982], [-4.073, -11.423, 13.862], [-5.351, -9.317, 14.153], [-6.638, -11.61, 14.823], [-6.567, -14.166, 14.794], [-7.896, -8.852, 15.359], [-9.183, -13.457, 15.927], [-4.315, -10.905, 16.141], [-5.374, -8.105, 16.367], [-6.599, -10.252, 17.096], [-6.606, -12.77, 17.106], [-5.362, -14.906, 17.69], [-4.232, -12.104, 18.26], [-4.164, -9.489, 18.257], [-7.911, -14.229, 18.85], [-6.674, -11.381, 19.418], [-6.746, -8.805, 19.442], [-5.399, -13.548, 19.97], [-4.08, -8.122, 20.572], [-4.09, -10.629, 20.586], [-7.921, -12.742, 21.232], [-6.765, -9.965, 21.698], [-9.181, -14.931, 21.76]]}, "structure_relaxed_in_r2scan": {"lattice_angstrom": [[-5.035, 0.0, 0.0], [-5.035, -15.106, 0.0], [-2.5, -2.673, 36.832]], "species": ["Ta", "Si", "Ta", "Si", "Si", "Si", "Si", "Si", "Ta", "F", "F", "F", "F", "F", "F", "C", "C", "C", "C", "C", "C", "C", "C", "C", "C", "C", "C", "C", "C", "C", "C", "C", "C", "C", "C", "C", "C", "C", "C", "C", "C", "C", "C", "C", "C", "C", "C", "C", "C", "C", "C", "C", "C", "C", "C", "C", "C", "C", "C", "C", "C", "C", "C", "C", "C", "C", "C", "C", "C", "C", "C", "C", "C", "C", "C", "C", "C", "C", "C", "C", "C", "C", "C", "C", "C", "C", "C", "C", "C", "C", "C", "C", "C", "C", "C", "C", "C", "C", "C", "C", "C", "C", "C", "C", "C", "C", "C", "C", "C", "C", "C", "C", "C", "C", "C", "C", "C", "C", "C", "C", "C", "C", "C", "C", "C", "C", "C", "C", "C", "C", "C", "C", "C", "C", "C", "F", "F", "F", "F", "F", "F", "Si", "Si", "Ta", "Si", "Ta", "Ta", "Si", "Si", "Si", "Si", "Si", "Si", "Ta", "Ta", "Ta", "Si", "Si", "Si", "Si", "Si", "Si", "Ta", "Ta", "Si", "Ta", "Si", "Si", "Si", "Si", "Si", "Ta", "F", "F", "F", "F", "F", "F", "C", "C", "C", "C", "C", "C", "C", "C", "C", "C", "C", "C", "C", "C", "C", "C", "C", "C", "C", "C", "C", "C", "C", "C", "C", "C", "C", "C", "C", "C", "C", "C", "C", "C", "C", "C", "C", "C", "C", "C", "C", "C", "C", "C", "C", "C", "C", "C", "C", "C", "C", "C", "C", "C", "C", "C", "C", "C", "C", "C", "C", "C", "C", "C", "C", "C", "C", "C", "C", "C", "C", "C", "C", "C", "C", "C", "C", "C", "C", "C", "C", "C", "C", "C", "C", "C", "C", "C", "C", "C", "C", "C", "C", "C", "C", "C", "C", "C", "C", "C", "C", "C", "C", "C", "C", "C", "C", "C", "C", "C", "C", "C", "C", "C", "C", "C", "C", "C", "C", "C", "F", "F", "F", "F", "F", "F", "Si", "Si", "Ta", "Si", "Ta", "Ta", "Si", "Si", "Si", "Si", "Si", "Si", "Ta", "Ta", "Ta", "Si", "Si", "Si", "Si", "Si", "Si", "Ta"], "cartesian_positions_angstrom": [[-5.42, -1.846, -14.281], [-1.721, -3.973, -13.669], [-6.719, -6.54, -13.706], [-2.857, -1.136, -13.117], [-4.275, -5.921, -12.555], [-4.12, -3.34, -12.301], [-0.431, -0.367, -11.919], [-6.321, -5.094, -11.528], [-1.533, -2.583, -11.508], [-2.513, -2.522, -8.324], [-5.042, -2.518, -8.32], [-2.519, 0.005, -8.315], [-2.507, -7.549, -8.319], [-5.036, -5.037, -8.32], [-2.514, -5.039, -8.326], [-2.966, -2.521, -7.045], [-2.967, 0.004, -7.044], [-4.588, -2.518, -7.047], [-4.591, 0.002, -7.054], [-4.587, -5.036, -7.05], [-2.964, -5.039, -7.057], [-4.958, -3.778, -6.244], [-2.595, -3.783, -6.246], [-2.595, -1.259, -6.244], [-4.957, -6.292, -6.241], [-4.958, -1.257, -6.246], [-2.596, -6.292, -6.243], [-3.776, -3.775, -5.261], [-3.775, -6.296, -5.259], [-3.777, -1.26, -5.261], [-1.258, -1.26, -5.428], [-1.259, -3.776, -5.428], [-6.295, -6.296, -5.426], [-3.777, -5.036, -4.408], [-3.776, -2.518, -4.407], [-3.777, -7.555, -4.408], [-3.776, -0.0, -4.408], [-1.259, -2.518, -4.5], [-6.294, -5.035, -4.5], [-5.036, -5.036, -3.561], [-5.036, -2.518, -3.561], [-2.518, -5.036, -3.561], [-2.518, -2.518, -3.561], [-2.518, 0.0, -3.561], [0.0, 0.0, -3.561], [-5.036, -3.777, -2.67], [-5.036, -1.259, -2.67], [-2.518, -3.777, -2.67], [-2.518, -1.259, -2.67], [-5.036, -6.294, -2.67], [-2.518, -6.294, -2.67], [-3.777, -6.294, -1.78], [-3.777, -3.777, -1.78], [-6.294, -6.294, -1.78], [-6.294, -3.777, -1.78], [-1.259, -1.259, -1.78], [-3.777, -1.259, -1.78], [-3.777, -5.036, -0.89], [-3.777, -2.518, -0.89], [-6.294, -5.036, -0.89], [-1.259, -2.518, -0.89], [-1.259, 0.0, -0.89], [-3.777, 0.0, -0.89], [-2.518, -7.553, 0.0], [-2.518, -5.036, 0.0], [-5.036, -7.553, 0.0], [-5.036, -5.036, 0.0], [-5.036, -2.518, 0.0], [-2.518, -2.518, 0.0], [-2.518, -6.294, 0.89], [-2.518, -3.777, 0.89], [-5.036, -6.294, 0.89], [-5.036, -3.777, 0.89], [-5.036, -1.259, 0.89], [-2.518, -1.259, 0.89], [-3.777, -1.259, 1.78], [-6.294, -6.294, 1.78], [-1.259, -1.259, 1.78], [-3.777, -6.294, 1.78], [-3.777, -3.777, 1.78], [-1.259, -3.777, 1.78], [-6.294, -7.553, 2.67], [-6.294, -5.036, 2.67], [-3.777, -7.553, 2.67], [-3.777, -5.036, 2.67], [-3.777, -2.518, 2.67], [-1.259, -2.518, 2.67], [-2.518, -2.518, 3.561], [-5.036, -7.553, 3.561], [-5.036, -2.518, 3.561], [-2.518, -7.553, 3.561], [-2.518, -5.036, 3.561], [-5.036, -5.036, 3.561], [-5.036, -3.777, 4.455], [-5.036, -1.259, 4.455], [-5.036, -6.294, 4.455], [-2.518, -6.294, 4.445], [-2.518, -1.259, 4.446], [-2.517, -3.776, 4.446], [-6.308, -6.293, 5.34], [-3.763, -1.259, 5.34], [-1.273, -1.259, 5.341], [-6.308, -3.776, 5.341], [-3.763, -3.777, 5.34], [-3.763, -6.294, 5.339], [-3.764, -0.0, 6.229], [-6.307, -5.035, 6.231], [-1.273, -0.0, 6.23], [-3.763, -5.036, 6.229], [-1.274, -2.517, 6.231], [-3.762, -2.518, 6.23], [-2.519, -2.517, 7.175], [-5.036, -7.556, 7.069], [-2.518, -5.037, 7.172], [-5.035, -5.034, 7.071], [-5.036, -0.002, 7.07], [-5.036, -2.518, 7.069], [-2.518, -3.778, 8.097], [-2.518, -1.257, 8.1], [-5.034, -6.296, 7.921], [-2.519, -6.296, 8.097], [-5.035, -3.776, 7.925], [-5.037, -1.26, 7.926], [-1.182, -3.774, 8.909], [-6.216, -6.296, 8.906], [-1.181, -1.259, 8.912], [-3.856, -6.293, 8.911], [-3.854, -3.778, 8.912], [-3.855, -1.262, 8.91], [-0.812, -2.517, 9.717], [-5.846, -7.553, 9.714], [-4.226, -2.519, 9.717], [-0.808, -5.036, 9.707], [-4.222, -5.036, 9.72], [-4.222, -7.553, 9.717], [-1.268, -2.515, 10.984], [-3.773, -0.002, 10.979], [-6.301, -5.035, 10.973], [-3.773, -2.521, 10.985], [-3.77, -7.555, 10.984], [-3.77, -5.032, 10.99], [-1.605, -3.908, 14.06], [-2.857, -1.776, 14.495], [-4.188, -4.069, 15.024], [-4.056, -6.619, 15.031], [-5.421, -1.294, 15.614], [-6.633, -5.891, 16.117], [-1.829, -3.327, 16.33], [-2.886, -0.515, 16.646], [-4.078, -2.693, 17.283], [-4.089, -5.196, 17.334], [-2.828, -7.315, 17.924], [-1.701, -4.528, 18.478], [-1.638, -1.925, 18.485], [-5.379, -6.652, 19.08], [-4.158, -3.788, 19.634], [-4.25, -1.221, 19.703], [-2.865, -5.96, 20.199], [-1.547, -0.542, 20.807], [-1.554, -3.054, 20.836], [-5.374, -5.171, 21.473], [-4.24, -2.381, 21.955], [-6.666, -7.347, 22.004], [-7.934, -9.399, -14.282], [-4.238, -11.523, -13.669], [-9.238, -14.093, -13.705], [-5.372, -8.689, -13.113], [-6.794, -13.472, -12.554], [-6.637, -10.892, -12.3], [-2.944, -7.92, -11.92], [-8.848, -12.646, -11.533], [-4.046, -10.135, -11.503], [-5.03, -10.074, -8.327], [-7.546, -10.072, -8.327], [-5.035, -7.549, -8.319], [-5.047, -15.104, -8.321], [-7.548, -12.588, -8.323], [-5.045, -12.591, -8.318], [-4.582, -10.072, -7.046], [-4.586, -7.55, -7.048], [-7.996, -10.072, -7.051], [-7.998, -7.55, -7.052], [-8.0, -12.588, -7.054], [-4.589, -12.591, -7.051], [-7.63, -11.331, -6.245], [-4.958, -11.333, -6.246], [-4.958, -8.811, -6.246], [-7.631, -13.842, -6.242], [-7.63, -8.811, -6.248], [-4.956, -13.848, -6.243], [-6.294, -11.328, -5.428], [-6.293, -13.848, -5.427], [-6.295, -8.813, -5.43], [-3.775, -8.814, -5.263], [-3.776, -11.328, -5.262], [-8.812, -13.847, -5.259], [-6.295, -12.587, -4.5], [-6.294, -10.07, -4.499], [-6.294, -15.108, -4.499], [-6.294, -7.556, -4.5], [-3.777, -10.071, -4.407], [-8.812, -12.587, -4.408], [-7.553, -12.589, -3.561], [-7.553, -10.071, -3.561], [-5.035, -12.589, -3.561], [-5.035, -10.071, -3.561], [-5.035, -7.553, -3.561], [-2.518, -7.553, -3.561], [-7.553, -11.33, -2.67], [-7.553, -8.812, -2.67], [-5.035, -11.33, -2.67], [-5.035, -8.812, -2.67], [-7.553, -13.848, -2.67], [-5.035, -13.848, -2.67], [-6.294, -13.848, -1.78], [-6.294, -11.33, -1.78], [-8.812, -13.848, -1.78], [-8.812, -11.33, -1.78], [-3.777, -8.812, -1.78], [-6.294, -8.812, -1.78], [-6.294, -12.589, -0.89], [-6.294, -10.071, -0.89], [-8.812, -12.589, -0.89], [-3.777, -10.071, -0.89], [-3.777, -7.553, -0.89], [-6.294, -7.553, -0.89], [-5.035, -15.106, 0.0], [-5.035, -12.589, 0.0], [-7.553, -15.106, 0.0], [-7.553, -12.589, 0.0], [-7.553, -10.071, 0.0], [-5.035, -10.071, 0.0], [-5.035, -13.848, 0.89], [-5.035, -11.33, 0.89], [-7.553, -13.848, 0.89], [-7.553, -11.33, 0.89], [-7.553, -8.812, 0.89], [-5.035, -8.812, 0.89], [-6.294, -8.812, 1.78], [-8.812, -13.848, 1.78], [-3.777, -8.812, 1.78], [-6.294, -13.848, 1.78], [-6.294, -11.33, 1.78], [-3.777, -11.33, 1.78], [-8.812, -15.106, 2.67], [-8.812, -12.589, 2.67], [-6.294, -15.106, 2.67], [-6.294, -12.589, 2.67], [-6.294, -10.071, 2.67], [-3.777, -10.071, 2.67], [-5.035, -10.071, 3.561], [-7.553, -15.106, 3.561], [-7.553, -10.071, 3.561], [-5.035, -15.106, 3.561], [-5.035, -12.589, 3.561], [-7.553, -12.589, 3.561], [-7.553, -11.33, 4.446], [-7.553, -8.812, 4.446], [-7.553, -13.848, 4.445], [-5.036, -13.848, 4.455], [-5.036, -8.812, 4.455], [-5.036, -11.33, 4.455], [-8.798, -13.848, 5.339], [-6.308, -8.813, 5.341], [-3.763, -8.812, 5.34], [-8.799, -11.329, 5.34], [-6.308, -11.33, 5.341], [-6.309, -13.848, 5.34], [-6.309, -7.553, 6.228], [-8.799, -12.589, 6.228], [-3.763, -7.553, 6.229], [-6.308, -12.589, 6.23], [-3.763, -10.071, 6.23], [-6.309, -10.071, 6.232], [-5.036, -10.071, 7.07], [-7.554, -15.106, 7.172], [-5.036, -12.588, 7.07], [-7.554, -12.589, 7.172], [-7.553, -7.555, 7.172], [-7.554, -10.07, 7.174], [-5.036, -11.33, 7.925], [-5.036, -8.812, 7.926], [-7.552, -13.847, 8.098], [-5.037, -13.848, 7.922], [-7.552, -11.331, 8.098], [-7.553, -8.812, 8.1], [-3.854, -11.33, 8.908], [-8.891, -13.847, 8.906], [-3.855, -8.814, 8.911], [-6.216, -13.848, 8.911], [-6.216, -11.332, 8.912], [-6.216, -8.814, 8.912], [-4.223, -10.073, 9.716], [-9.262, -15.107, 9.712], [-5.845, -10.073, 9.716], [-4.224, -12.589, 9.711], [-5.846, -12.591, 9.72], [-5.849, -15.106, 9.72], [-3.765, -10.073, 10.982], [-6.299, -7.556, 10.981], [-8.802, -12.588, 10.978], [-6.299, -10.073, 10.984], [-6.305, -15.109, 10.986], [-6.297, -12.588, 10.989], [-4.121, -11.462, 14.06], [-5.373, -9.33, 14.496], [-6.704, -11.622, 15.024], [-6.574, -14.172, 15.031], [-7.939, -8.847, 15.615], [-9.152, -13.444, 16.117], [-4.346, -10.881, 16.331], [-5.403, -8.068, 16.647], [-6.595, -10.246, 17.283], [-6.607, -12.749, 17.334], [-5.346, -14.868, 17.924], [-4.219, -12.082, 18.478], [-4.155, -9.478, 18.485], [-7.897, -14.205, 19.08], [-6.675, -11.341, 19.634], [-6.766, -8.774, 19.703], [-5.382, -13.514, 20.199], [-4.065, -8.095, 20.807], [-4.071, -10.606, 20.837], [-7.892, -12.723, 21.473], [-6.758, -9.935, 21.954], [-9.184, -14.9, 22.004]]}}], "notes_on_the_results": {"notes": ["the search could add or remove atoms at the chemical potentials given, as if from a reservoir, and the interface energy includes what that gained; had the two crystals been their only source, with pure elements left over, the same cells would give −1.95 J/m², or less if those elements reacted in turn"]}, "run_times": ["structure search with the learned potential PET-MAD (163 atoms): 1,236 s on 16 vCPUs (AMD EPYC).", "r²SCAN relaxation in our DFT code (163 atoms): 294 s on 16 vCPUs (Intel Xeon).", "relaxation with the learned potential PET-MAD (326 atoms): 265 s on 16 vCPUs (Intel Xeon).", "r²SCAN relaxation in our DFT code (326 atoms): 1,870 s on 16 vCPUs (Intel Xeon).", "r²SCAN single point in our DFT code (326 atoms): 417 s on 16 vCPUs (Intel Xeon)."]}